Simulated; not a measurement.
{"material": "amorphous Ti₀.₉Be₀.₁O₁.₉ on GaN", "family": "amorphous insulators on GaN and silicon carbide", "design": {"channel": "GaN", "host": "Ti", "guest": "Be", "share": 0.1, "nitrogen": 0}, "what": "one periodic stack of amorphous Ti₀.₉Be₀.₁O₁.₉ and GaN(0001), with two interfaces", "formula": "Be4Ga120Ti35H18N120O83", "method": "Quenched from the melt with the learned potential PET-MAD, and partly relaxed in r²SCAN with the channel's inner planes held. The barriers use this stack's line-up, HSE06 edges for the channel, and dielectric-dependent PBE0 edges for the vibrating glass. The channel is two mirrored halves, whose backs are capped with hydrogen and face each other across a gap.", "check_against_measurements": {"summary": "Barriers for holes were compared with 18 photoemission values from three groups, mostly of simple oxides on GaN. A change of insulator within one group's values was 0.63 eV off, against 1.03 eV for predicting no change, but among the metal oxides alone it was hardly better than predicting no change. Barriers for electrons failed the same check (1.6 eV off, no better than no change), and oxynitrides, the interface's own dipole and the other properties are unchecked.", "properties": {"barrier for holes": {"bar": "missed, with an error in a change of 0.63 eV, where 0.5 was allowed and predicting no change gives 1.03", "least_change_taken_as_resolved": "0.65 eV"}}, "failed": {"barrier for electrons": "an error in a change of 1.63 eV, against a bar of 0.50 and 1.60 for predicting no change"}}, "known_limit": "Against 12 measured cases on GaN and SiC, ten of this method's conduction edges were within about 0.8 eV, as often high as low. MgO's was about 3 eV too low, and that of an oxide of Al and Ti 1.5 eV too high. So a change in the barrier for electrons between insulators was no better than predicting none.", "caveats": ["By our own rule, a cell is partly crystallised if its cations' strongest Bragg peak is over half a perfect crystal's. Glassy ones have 0.15 to 0.4 of it, and some lie between.", "The hybrid's gaps of these glasses can miss those of real films by about 2 eV either way. Silica's is 9.9 eV against a measured 8.9 (Afanas'ev and Stesmans, 2000), and MgO's barriers on GaN are 2.3 eV for holes and 0.1 for electrons, against a measured 1.2 and 2.8 (Supardan and colleagues, 2019)."], "against_photoemission": "This very pair wasn't compared. In the check's TiO₂ on GaN, the insulator's conduction edge over the channel's valence edge is 0.53 eV above one group's measured value, and the barrier for holes is 0.34 eV above one group's measured value. This design may miss by another amount.", "quench_ps": 14.1, "partly_crystallised": false, "strongest_bragg_peak_of_the_cations": 0.407, "barriers_ev": {"electrons": 0.778, "holes": 0.809}, "r2scan_gap_at_one_k_point_ev": 2.058, "largest_force_left_ev_angstrom": 0.22, "structure_from_learned_potential": {"lattice_angstrom": [[9.567, 5.524, 0.0], [-9.567, 5.524, 0.0], [0.0, 0.0, 45.997]], "sites_fractional": [["Ga", 0.9942, 0.5033, 0.6106], ["Ga", 0.1644, 0.8282, 0.6112], ["Ga", 0.9961, 0.9931, 0.6075], ["Ga", 0.1599, 0.3289, 0.6098], ["Ga", 0.3342, 0.664, 0.6091], ["Ga", 0.3257, 0.1625, 0.6105], ["Ga", 0.4928, 0.4925, 0.6129], ["Ga", 0.664, 0.8376, 0.6114], ["Ga", 0.4952, 0.0051, 0.6098], ["Ga", 0.664, 0.3348, 0.6079], ["Ga", 0.8273, 0.6653, 0.6099], ["Ga", 0.8268, 0.1671, 0.6102], ["N", 0.1668, 0.664, 0.5965], ["N", 0.3257, 0.9968, 0.5956], ["N", 0.1609, 0.1631, 0.5953], ["N", 0.3289, 0.4929, 0.5961], ["N", 0.4995, 0.8384, 0.5969], ["N", 0.4931, 0.3278, 0.5962], ["N", 0.6579, 0.6657, 0.5978], ["N", 0.8316, 0.0009, 0.5961], ["N", 0.6625, 0.1672, 0.5948], ["N", 0.8288, 0.5023, 0.5948], ["N", 0.9976, 0.8264, 0.5958], ["N", 0.9948, 0.3353, 0.5973], ["Ga", 0.1668, 0.6666, 0.5539], ["Ga", 0.3323, 0.9997, 0.5537], ["Ga", 0.1667, 0.1665, 0.5533], ["Ga", 0.3332, 0.4985, 0.5539], ["Ga", 0.5006, 0.8347, 0.554], ["Ga", 0.4987, 0.3325, 0.5538], ["Ga", 0.6648, 0.6662, 0.5545], ["Ga", 0.8327, 0.0002, 0.5536], ["Ga", 0.666, 0.1666, 0.5531], ["Ga", 0.833, 0.5005, 0.5531], ["Ga", 0.0002, 0.8318, 0.5534], ["Ga", 0.9993, 0.3338, 0.5542], ["N", 0.0, 0.5, 0.5396], ["N", 0.1667, 0.8333, 0.5396], ["N", 0.0, 0.0, 0.5396], ["N", 0.1667, 0.3333, 0.5396], ["N", 0.3333, 0.6667, 0.5396], ["N", 0.3333, 0.1667, 0.5396], ["N", 0.5, 0.5, 0.5396], ["N", 0.6667, 0.8333, 0.5396], ["N", 0.5, 0.0, 0.5396], ["N", 0.6667, 0.3333, 0.5396], ["N", 0.8333, 0.6667, 0.5396], ["N", 0.8333, 0.1667, 0.5396], ["Ga", 0.0, 0.5, 0.4971], ["Ga", 0.1667, 0.8333, 0.4971], ["Ga", 0.0, 0.0, 0.4971], ["Ga", 0.1667, 0.3333, 0.4971], ["Ga", 0.3333, 0.6667, 0.4971], ["Ga", 0.3333, 0.1667, 0.4971], ["Ga", 0.5, 0.5, 0.4971], ["Ga", 0.6667, 0.8333, 0.4971], ["Ga", 0.5, 0.0, 0.4971], ["Ga", 0.6667, 0.3333, 0.4971], ["Ga", 0.8333, 0.6667, 0.4971], ["Ga", 0.8333, 0.1667, 0.4971], ["N", 0.1667, 0.6667, 0.4831], ["N", 0.3333, 1.0, 0.4831], ["N", 0.1667, 0.1667, 0.4831], ["N", 0.3333, 0.5, 0.4831], ["N", 0.5, 0.8333, 0.4831], ["N", 0.5, 0.3333, 0.4831], ["N", 0.6667, 0.6667, 0.4831], ["N", 0.8333, 1.0, 0.4831], ["N", 0.6667, 0.1667, 0.4831], ["N", 0.8333, 0.5, 0.4831], ["N", 0.0, 0.8333, 0.4831], ["N", 1.0, 0.3333, 0.4831], ["Ga", 0.1667, 0.6667, 0.4406], ["Ga", 0.3333, 1.0, 0.4406], ["Ga", 0.1667, 0.1667, 0.4406], ["Ga", 0.3333, 0.5, 0.4406], ["Ga", 0.5, 0.8333, 0.4406], ["Ga", 0.5, 0.3333, 0.4406], ["Ga", 0.6667, 0.6667, 0.4406], ["Ga", 0.8333, 1.0, 0.4406], ["Ga", 0.6667, 0.1667, 0.4406], ["Ga", 0.8333, 0.5, 0.4406], ["Ga", 0.0, 0.8333, 0.4406], ["Ga", 1.0, 0.3333, 0.4406], ["N", 0.0, 0.5, 0.4267], ["N", 0.1667, 0.8333, 0.4267], ["N", 0.0, 0.0, 0.4267], ["N", 0.1667, 0.3333, 0.4267], ["N", 0.3333, 0.6667, 0.4267], ["N", 0.3333, 0.1667, 0.4267], ["N", 0.5, 0.5, 0.4267], ["N", 0.6667, 0.8333, 0.4267], ["N", 0.5, 0.0, 0.4267], ["N", 0.6667, 0.3333, 0.4267], ["N", 0.8333, 0.6667, 0.4267], ["N", 0.8333, 0.1667, 0.4267], ["Ga", 0.0, 0.5, 0.3841], ["Ga", 0.1667, 0.8333, 0.3841], ["Ga", 0.0, 0.0, 0.3841], ["Ga", 0.1667, 0.3333, 0.3841], ["Ga", 0.3333, 0.6667, 0.3841], ["Ga", 0.3333, 0.1667, 0.3841], ["Ga", 0.5, 0.5, 0.3841], ["Ga", 0.6667, 0.8333, 0.3841], ["Ga", 0.5, 0.0, 0.3841], ["Ga", 0.6667, 0.3333, 0.3841], ["Ga", 0.8333, 0.6667, 0.3841], ["Ga", 0.8333, 0.1667, 0.3841], ["N", 0.1667, 0.6667, 0.3702], ["N", 0.3333, 1.0, 0.3702], ["N", 0.1667, 0.1667, 0.3702], ["N", 0.3333, 0.5, 0.3702], ["N", 0.5, 0.8333, 0.3702], ["N", 0.5, 0.3333, 0.3702], ["N", 0.6667, 0.6667, 0.3702], ["N", 0.8333, 1.0, 0.3702], ["N", 0.6667, 0.1667, 0.3702], ["N", 0.8333, 0.5, 0.3702], ["N", 0.0, 0.8333, 0.3702], ["N", 1.0, 0.3333, 0.3702], ["H", 0.3333, 1.0, 0.348], ["H", 0.1667, 0.1667, 0.348], ["H", 0.3333, 0.5, 0.348], ["H", 0.5, 0.8333, 0.348], ["H", 0.6667, 0.6667, 0.348], ["H", 0.6667, 0.1667, 0.348], ["H", 0.8333, 0.5, 0.348], ["H", 0.0, 0.8333, 0.348], ["H", 1.0, 0.3333, 0.348], ["Ga", 0.9995, 0.4975, 0.9999], ["Ga", 0.1718, 0.8306, 0.9989], ["Ga", 0.9987, 0.995, 0.0011], ["Ga", 0.1685, 0.3343, 0.0012], ["Ga", 0.3364, 0.6673, 0.9999], ["Ga", 0.3391, 0.168, 0.9997], ["Ga", 0.5002, 0.5008, 1.0], ["Ga", 0.6678, 0.8341, 0.0032], ["Ga", 0.5029, 0.0003, 0.9997], ["Ga", 0.6709, 0.3364, 0.0001], ["Ga", 0.8356, 0.6665, 0.0024], ["Ga", 0.8388, 0.1673, 0.0017], ["N", 0.1674, 0.6631, 0.0135], ["N", 0.3351, 0.0005, 0.0133], ["N", 0.1686, 0.1638, 0.0133], ["N", 0.3346, 0.5008, 0.0143], ["N", 0.4995, 0.8349, 0.0148], ["N", 0.5035, 0.3358, 0.0138], ["N", 0.6669, 0.6644, 0.0148], ["N", 0.8358, 0.9988, 0.0154], ["N", 0.6703, 0.168, 0.0135], ["N", 0.8349, 0.4998, 0.0146], ["N", 0.0068, 0.8334, 0.014], ["N", 0.0041, 0.3356, 0.015], ["Ga", 0.1667, 0.666, 0.0561], ["Ga", 0.3334, 1.0, 0.056], ["Ga", 0.1672, 0.1662, 0.0562], ["Ga", 0.3337, 0.5005, 0.0566], ["Ga", 0.4993, 0.8337, 0.0568], ["Ga", 0.5006, 0.3339, 0.0563], ["Ga", 0.6662, 0.6656, 0.057], ["Ga", 0.834, 0.0001, 0.0573], ["Ga", 0.667, 0.1667, 0.0562], ["Ga", 0.8336, 0.4994, 0.0568], ["Ga", 0.0018, 0.8338, 0.0566], ["Ga", 0.0009, 0.3342, 0.0569], ["N", 0.0, 0.5, 0.0704], ["N", 0.1667, 0.8333, 0.0704], ["N", 0.0, 0.0, 0.0704], ["N", 0.1667, 0.3333, 0.0704], ["N", 0.3333, 0.6667, 0.0704], ["N", 0.3333, 0.1667, 0.0704], ["N", 0.5, 0.5, 0.0704], ["N", 0.6667, 0.8333, 0.0704], ["N", 0.5, 0.0, 0.0704], ["N", 0.6667, 0.3333, 0.0704], ["N", 0.8333, 0.6667, 0.0704], ["N", 0.8333, 0.1667, 0.0704], ["Ga", 0.0, 0.5, 0.1129], ["Ga", 0.1667, 0.8333, 0.1129], ["Ga", 0.0, 0.0, 0.1129], ["Ga", 0.1667, 0.3333, 0.1129], ["Ga", 0.3333, 0.6667, 0.1129], ["Ga", 0.3333, 0.1667, 0.1129], ["Ga", 0.5, 0.5, 0.1129], ["Ga", 0.6667, 0.8333, 0.1129], ["Ga", 0.5, 0.0, 0.1129], ["Ga", 0.6667, 0.3333, 0.1129], ["Ga", 0.8333, 0.6667, 0.1129], ["Ga", 0.8333, 0.1667, 0.1129], ["N", 0.1667, 0.6667, 0.1268], ["N", 0.3333, 1.0, 0.1268], ["N", 0.1667, 0.1667, 0.1268], ["N", 0.3333, 0.5, 0.1268], ["N", 0.5, 0.8333, 0.1268], ["N", 0.5, 0.3333, 0.1268], ["N", 0.6667, 0.6667, 0.1268], ["N", 0.8333, 1.0, 0.1268], ["N", 0.6667, 0.1667, 0.1268], ["N", 0.8333, 0.5, 0.1268], ["N", 0.0, 0.8333, 0.1268], ["N", 1.0, 0.3333, 0.1268], ["Ga", 0.1667, 0.6667, 0.1694], ["Ga", 0.3333, 1.0, 0.1694], ["Ga", 0.1667, 0.1667, 0.1694], ["Ga", 0.3333, 0.5, 0.1694], ["Ga", 0.5, 0.8333, 0.1694], ["Ga", 0.5, 0.3333, 0.1694], ["Ga", 0.6667, 0.6667, 0.1694], ["Ga", 0.8333, 1.0, 0.1694], ["Ga", 0.6667, 0.1667, 0.1694], ["Ga", 0.8333, 0.5, 0.1694], ["Ga", 0.0, 0.8333, 0.1694], ["Ga", 1.0, 0.3333, 0.1694], ["N", 0.0, 0.5, 0.1833], ["N", 0.1667, 0.8333, 0.1833], ["N", 0.0, 0.0, 0.1833], ["N", 0.1667, 0.3333, 0.1833], ["N", 0.3333, 0.6667, 0.1833], ["N", 0.3333, 0.1667, 0.1833], ["N", 0.5, 0.5, 0.1833], ["N", 0.6667, 0.8333, 0.1833], ["N", 0.5, 0.0, 0.1833], ["N", 0.6667, 0.3333, 0.1833], ["N", 0.8333, 0.6667, 0.1833], ["N", 0.8333, 0.1667, 0.1833], ["Ga", 0.0, 0.5, 0.2259], ["Ga", 0.1667, 0.8333, 0.2259], ["Ga", 0.0, 0.0, 0.2259], ["Ga", 0.1667, 0.3333, 0.2259], ["Ga", 0.3333, 0.6667, 0.2259], ["Ga", 0.3333, 0.1667, 0.2259], ["Ga", 0.5, 0.5, 0.2259], ["Ga", 0.6667, 0.8333, 0.2259], ["Ga", 0.5, 0.0, 0.2259], ["Ga", 0.6667, 0.3333, 0.2259], ["Ga", 0.8333, 0.6667, 0.2259], ["Ga", 0.8333, 0.1667, 0.2259], ["N", 0.1667, 0.6667, 0.2398], ["N", 0.3333, 1.0, 0.2398], ["N", 0.1667, 0.1667, 0.2398], ["N", 0.3333, 0.5, 0.2398], ["N", 0.5, 0.8333, 0.2398], ["N", 0.5, 0.3333, 0.2398], ["N", 0.6667, 0.6667, 0.2398], ["N", 0.8333, 1.0, 0.2398], ["N", 0.6667, 0.1667, 0.2398], ["N", 0.8333, 0.5, 0.2398], ["N", 0.0, 0.8333, 0.2398], ["N", 1.0, 0.3333, 0.2398], ["H", 0.3333, 1.0, 0.2619], ["H", 0.1667, 0.1667, 0.2619], ["H", 0.3333, 0.5, 0.2619], ["H", 0.5, 0.8333, 0.2619], ["H", 0.6667, 0.6667, 0.2619], ["H", 0.6667, 0.1667, 0.2619], ["H", 0.8333, 0.5, 0.2619], ["H", 0.0, 0.8333, 0.2619], ["H", 1.0, 0.3333, 0.2619], ["Ti", 0.5029, 0.3946, 0.6876], ["O", 0.9453, 0.97, 0.7499], ["O", 0.385, 0.203, 0.9592], ["O", 0.0256, 0.9999, 0.8113], ["Ti", 0.6351, 0.1837, 0.6708], ["O", 0.411, 0.797, 0.7552], ["O", 0.3438, 0.9457, 0.7978], ["O", 0.4454, 0.3837, 0.9068], ["O", 0.4032, 0.2957, 0.7294], ["O", 0.5829, 0.3829, 0.8525], ["O", 0.6746, 0.3379, 0.959], ["Ti", 0.3679, 0.1017, 0.7241], ["O", 0.8265, 0.6799, 0.7542], ["O", 0.0211, 0.7087, 0.8542], ["Ti", 0.0151, 0.1562, 0.9431], ["O", 0.6768, 0.5029, 0.6957], ["Be", 0.3158, 0.0028, 0.661], ["O", 0.7793, 0.151, 0.6486], ["Ti", 0.941, 0.3611, 0.7224], ["O", 0.4743, 0.5046, 0.9593], ["O", 0.4781, 0.0503, 0.6484], ["O", 0.9684, 0.4743, 0.9604], ["O", 0.6128, 0.7096, 0.7749], ["Be", 0.3563, 0.7221, 0.8249], ["O", 0.5928, 0.2352, 0.8023], ["Ti", 0.2956, 0.7719, 0.9338], ["O", 0.2958, 0.1813, 0.8006], ["O", 0.9054, 0.0521, 0.6885], ["O", 0.4503, 0.6605, 0.8158], ["O", 0.1784, 0.3165, 0.9612], ["Ti", 0.1204, 0.136, 0.6667], ["O", 0.9644, 0.6699, 0.7], ["Ti", 0.5529, 0.9331, 0.7252], ["O", 0.2835, 0.9639, 0.6953], ["O", 0.4987, 0.0159, 0.9595], ["Ti", 0.7702, 0.8089, 0.7451], ["O", 0.6054, 0.6994, 0.8576], ["O", 0.8648, 0.1918, 0.7384], ["O", 0.1799, 0.1863, 0.9184], ["Ti", 0.1371, 0.0796, 0.7777], ["O", 0.8127, 0.6758, 0.6508], ["O", 0.3282, 0.492, 0.7575], ["O", 0.858, 0.9147, 0.8702], ["Ti", 0.889, 0.8087, 0.936], ["O", 0.4231, 0.0956, 0.851], ["O", 0.8534, 0.5555, 0.9099], ["Ti", 0.0157, 0.6846, 0.893], ["O", 0.193, 0.4173, 0.8912], ["O", 0.7527, 0.2514, 0.8566], ["O", 0.136, 0.2848, 0.6492], ["Ti", 0.9717, 0.6592, 0.7441], ["O", 0.6504, 0.9979, 0.8809], ["Be", 0.1062, 0.4809, 0.9003], ["O", 0.4755, 0.1641, 0.903], ["O", 0.719, 0.2125, 0.9197], ["Ti", 0.8445, 0.4108, 0.932], ["O", 0.6934, 0.354, 0.6479], ["Ti", 0.3553, 0.6218, 0.6837], ["Ti", 0.9807, 0.127, 0.7261], ["Ti", 0.255, 0.8049, 0.7724], ["O", 0.8564, 0.4909, 0.8171], ["O", 0.0953, 0.3439, 0.7152], ["O", 0.1623, 0.1608, 0.7051], ["O", 0.204, 0.8138, 0.9598], ["Ti", 0.5429, 0.1701, 0.9389], ["O", 0.0292, 0.8333, 0.9116], ["Ti", 0.7, 0.3435, 0.8315], ["O", 0.9734, 0.5468, 0.6483], ["O", 0.9935, 0.9627, 0.6483], ["O", 0.1916, 0.6222, 0.6904], ["O", 0.4858, 0.4394, 0.6508], ["Ti", 0.4621, 0.9697, 0.8727], ["O", 0.6874, 0.9248, 0.743], ["Ti", 0.4093, 0.1184, 0.8109], ["O", 0.7201, 0.7474, 0.917], ["Ti", 0.9418, 0.6765, 0.8173], ["O", 0.4934, 0.7475, 0.9094], ["O", 0.391, 0.8249, 0.85], ["O", 0.6568, 0.0537, 0.6936], ["O", 0.1663, 0.7657, 0.7344], ["O", 0.3588, 0.9015, 0.9054], ["Ti", 0.811, 0.1908, 0.8869], ["O", 0.1319, 0.2198, 0.7584], ["Be", 0.7664, 0.0406, 0.6716], ["O", 0.7044, 0.8747, 0.6522], ["Ti", 0.9078, 0.0129, 0.8367], ["O", 0.2629, 0.2265, 0.8632], ["O", 0.973, 0.187, 0.8544], ["O", 0.9436, 0.486, 0.7486], ["Ti", 0.6503, 0.7404, 0.817], ["O", 0.9467, 0.3827, 0.9012], ["Ti", 0.6694, 0.8242, 0.8842], ["O", 0.7969, 0.7061, 0.8182], ["O", 0.2757, 0.1224, 0.6504], ["Ti", 0.4173, 0.6551, 0.7752], ["Ti", 0.8293, 0.5099, 0.6722], ["O", 0.2289, 0.0208, 0.7533], ["O", 0.735, 0.9277, 0.8192], ["Ti", 0.2729, 0.3531, 0.7304], ["Ti", 0.8253, 0.832, 0.6696], ["O", 0.3791, 0.4753, 0.6991], ["O", 0.2594, 0.6742, 0.7969], ["O", 0.6572, 0.8254, 0.964], ["O", 0.8532, 0.6849, 0.9628], ["O", 0.486, 0.0542, 0.7388], ["Ti", 0.3393, 0.3199, 0.9386], ["O", 0.476, 0.779, 0.7012], ["O", 0.8887, 0.1723, 0.9639], ["O", 0.5093, 0.2185, 0.6912], ["O", 0.94, 0.1432, 0.9074], ["O", 0.365, 0.6835, 0.9595], ["Ti", 0.1255, 0.2408, 0.8819], ["Ti", 0.1536, 0.7612, 0.6904], ["O", 0.1487, 0.6363, 0.9088], ["O", 0.1973, 0.8414, 0.651], ["O", 0.7646, 0.7803, 0.7061], ["O", 0.3837, 0.6529, 0.6463], ["Ti", 0.4369, 0.2692, 0.8758], ["Ti", 0.5402, 0.6879, 0.9409], ["O", 0.0563, 0.7358, 0.784], ["O", 0.9792, 0.9802, 0.9592], ["O", 0.8226, 0.3575, 0.6936]]}, "structure_after_r2scan": {"lattice_angstrom": [[9.567, 5.524, 0.0], [-9.567, 5.524, 0.0], [0.0, 0.0, 45.997]], "sites_fractional": [["Ga", 0.9968, 0.5035, 0.6105], ["Ga", 0.1666, 0.8285, 0.6114], ["Ga", 0.9985, 0.9936, 0.6075], ["Ga", 0.1618, 0.3286, 0.6099], ["Ga", 0.337, 0.6637, 0.6094], ["Ga", 0.3274, 0.1626, 0.6107], ["Ga", 0.495, 0.4927, 0.6127], ["Ga", 0.6664, 0.8369, 0.6116], ["Ga", 0.4971, 0.0049, 0.6096], ["Ga", 0.6667, 0.3349, 0.6084], ["Ga", 0.8298, 0.6652, 0.6098], ["Ga", 0.8288, 0.1663, 0.6099], ["N", 0.1695, 0.6646, 0.5967], ["N", 0.3277, 0.9971, 0.5957], ["N", 0.1631, 0.1633, 0.5953], ["N", 0.3307, 0.4927, 0.5962], ["N", 0.5018, 0.8382, 0.5971], ["N", 0.4956, 0.3278, 0.5964], ["N", 0.6603, 0.6657, 0.5978], ["N", 0.8335, 0.0004, 0.596], ["N", 0.6644, 0.1673, 0.595], ["N", 0.8311, 0.5022, 0.595], ["N", 0.9999, 0.8268, 0.5958], ["N", 0.9968, 0.3351, 0.5973], ["Ga", 0.1672, 0.6667, 0.5541], ["Ga", 0.3324, 0.9998, 0.5538], ["Ga", 0.167, 0.1666, 0.5533], ["Ga", 0.3334, 0.4985, 0.5539], ["Ga", 0.5009, 0.8347, 0.5541], ["Ga", 0.499, 0.3325, 0.554], ["Ga", 0.6651, 0.6662, 0.5546], ["Ga", 0.833, 0.0001, 0.5536], ["Ga", 0.6662, 0.1667, 0.5532], ["Ga", 0.8332, 0.5005, 0.5532], ["Ga", 0.0005, 0.8318, 0.5535], ["Ga", 0.9996, 0.3339, 0.5542], ["N", 0.0, 0.5, 0.5396], ["N", 0.1667, 0.8333, 0.5396], ["N", 0.0, 0.0, 0.5396], ["N", 0.1667, 0.3333, 0.5396], ["N", 0.3333, 0.6667, 0.5396], ["N", 0.3333, 0.1667, 0.5396], ["N", 0.5, 0.5, 0.5396], ["N", 0.6667, 0.8333, 0.5396], ["N", 0.5, 0.0, 0.5396], ["N", 0.6667, 0.3333, 0.5396], ["N", 0.8333, 0.6667, 0.5396], ["N", 0.8333, 0.1667, 0.5396], ["Ga", 0.0, 0.5, 0.4971], ["Ga", 0.1667, 0.8333, 0.4971], ["Ga", 0.0, 0.0, 0.4971], ["Ga", 0.1667, 0.3333, 0.4971], ["Ga", 0.3333, 0.6667, 0.4971], ["Ga", 0.3333, 0.1667, 0.4971], ["Ga", 0.5, 0.5, 0.4971], ["Ga", 0.6667, 0.8333, 0.4971], ["Ga", 0.5, 0.0, 0.4971], ["Ga", 0.6667, 0.3333, 0.4971], ["Ga", 0.8333, 0.6667, 0.4971], ["Ga", 0.8333, 0.1667, 0.4971], ["N", 0.1667, 0.6667, 0.4831], ["N", 0.3333, 1.0, 0.4831], ["N", 0.1667, 0.1667, 0.4831], ["N", 0.3333, 0.5, 0.4831], ["N", 0.5, 0.8333, 0.4831], ["N", 0.5, 0.3333, 0.4831], ["N", 0.6667, 0.6667, 0.4831], ["N", 0.8333, 1.0, 0.4831], ["N", 0.6667, 0.1667, 0.4831], ["N", 0.8333, 0.5, 0.4831], ["N", 0.0, 0.8333, 0.4831], ["N", 1.0, 0.3333, 0.4831], ["Ga", 0.1667, 0.6667, 0.4406], ["Ga", 0.3333, 1.0, 0.4406], ["Ga", 0.1667, 0.1667, 0.4406], ["Ga", 0.3333, 0.5, 0.4406], ["Ga", 0.5, 0.8333, 0.4406], ["Ga", 0.5, 0.3333, 0.4406], ["Ga", 0.6667, 0.6667, 0.4406], ["Ga", 0.8333, 1.0, 0.4406], ["Ga", 0.6667, 0.1667, 0.4406], ["Ga", 0.8333, 0.5, 0.4406], ["Ga", 0.0, 0.8333, 0.4406], ["Ga", 1.0, 0.3333, 0.4406], ["N", 0.0, 0.5, 0.4267], ["N", 0.1667, 0.8333, 0.4267], ["N", 0.0, 0.0, 0.4267], ["N", 0.1667, 0.3333, 0.4267], ["N", 0.3333, 0.6667, 0.4267], ["N", 0.3333, 0.1667, 0.4267], ["N", 0.5, 0.5, 0.4267], ["N", 0.6667, 0.8333, 0.4267], ["N", 0.5, 0.0, 0.4267], ["N", 0.6667, 0.3333, 0.4267], ["N", 0.8333, 0.6667, 0.4267], ["N", 0.8333, 0.1667, 0.4267], ["Ga", 0.0, 0.5, 0.3841], ["Ga", 0.1667, 0.8333, 0.3841], ["Ga", 0.0, 0.0, 0.3841], ["Ga", 0.1667, 0.3333, 0.3841], ["Ga", 0.3333, 0.6667, 0.3841], ["Ga", 0.3333, 0.1667, 0.3841], ["Ga", 0.5, 0.5, 0.3841], ["Ga", 0.6667, 0.8333, 0.3841], ["Ga", 0.5, 0.0, 0.3841], ["Ga", 0.6667, 0.3333, 0.3841], ["Ga", 0.8333, 0.6667, 0.3841], ["Ga", 0.8333, 0.1667, 0.3841], ["N", 0.1667, 0.6667, 0.3702], ["N", 0.3333, 1.0, 0.3702], ["N", 0.1667, 0.1667, 0.3702], ["N", 0.3333, 0.5, 0.3702], ["N", 0.5, 0.8333, 0.3702], ["N", 0.5, 0.3333, 0.3702], ["N", 0.6667, 0.6667, 0.3702], ["N", 0.8333, 1.0, 0.3702], ["N", 0.6667, 0.1667, 0.3702], ["N", 0.8333, 0.5, 0.3702], ["N", 0.0, 0.8333, 0.3702], ["N", 1.0, 0.3333, 0.3702], ["H", 0.3333, 1.0, 0.348], ["H", 0.1667, 0.1667, 0.348], ["H", 0.3333, 0.5, 0.348], ["H", 0.5, 0.8333, 0.348], ["H", 0.6667, 0.6667, 0.348], ["H", 0.6667, 0.1667, 0.348], ["H", 0.8333, 0.5, 0.348], ["H", 0.0, 0.8333, 0.348], ["H", 1.0, 0.3333, 0.348], ["Ga", 0.998, 0.4989, 0.9999], ["Ga", 0.1736, 0.8319, 0.9982], ["Ga", 0.9998, 0.9991, 0.9998], ["Ga", 0.1701, 0.3343, 0.0004], ["Ga", 0.3362, 0.6668, 0.9986], ["Ga", 0.337, 0.1672, 0.0003], ["Ga", 0.4998, 0.4996, 0.001], ["Ga", 0.6669, 0.8308, 0.9999], ["Ga", 0.5039, 0.0029, 0.0005], ["Ga", 0.6681, 0.3344, 0.0002], ["Ga", 0.8341, 0.6659, 0.002], ["Ga", 0.8397, 0.169, 0.9993], ["N", 0.1682, 0.6642, 0.013], ["N", 0.3349, 1.0, 0.0138], ["N", 0.1677, 0.1642, 0.0135], ["N", 0.3337, 0.5015, 0.0143], ["N", 0.5016, 0.8344, 0.0133], ["N", 0.5021, 0.3339, 0.0144], ["N", 0.6666, 0.6651, 0.0148], ["N", 0.8336, 0.9989, 0.0136], ["N", 0.6731, 0.1694, 0.0135], ["N", 0.8326, 0.4993, 0.0147], ["N", 0.0068, 0.8351, 0.0128], ["N", 0.0043, 0.3357, 0.0139], ["Ga", 0.1671, 0.6662, 0.0558], ["Ga", 0.3331, 0.9998, 0.0562], ["Ga", 0.1668, 0.1662, 0.0563], ["Ga", 0.333, 0.5005, 0.0565], ["Ga", 0.5001, 0.8333, 0.056], ["Ga", 0.5006, 0.3337, 0.0566], ["Ga", 0.6663, 0.6664, 0.0568], ["Ga", 0.8331, 0.9999, 0.0562], ["Ga", 0.668, 0.1672, 0.0562], ["Ga", 0.833, 0.4995, 0.0568], ["Ga", 0.0019, 0.8343, 0.056], ["Ga", 0.0007, 0.3338, 0.0563], ["N", 0.0, 0.5, 0.0704], ["N", 0.1667, 0.8333, 0.0704], ["N", 0.0, 0.0, 0.0704], ["N", 0.1667, 0.3333, 0.0704], ["N", 0.3333, 0.6667, 0.0704], ["N", 0.3333, 0.1667, 0.0704], ["N", 0.5, 0.5, 0.0704], ["N", 0.6667, 0.8333, 0.0704], ["N", 0.5, 0.0, 0.0704], ["N", 0.6667, 0.3333, 0.0704], ["N", 0.8333, 0.6667, 0.0704], ["N", 0.8333, 0.1667, 0.0704], ["Ga", 0.0, 0.5, 0.1129], ["Ga", 0.1667, 0.8333, 0.1129], ["Ga", 0.0, 0.0, 0.1129], ["Ga", 0.1667, 0.3333, 0.1129], ["Ga", 0.3333, 0.6667, 0.1129], ["Ga", 0.3333, 0.1667, 0.1129], ["Ga", 0.5, 0.5, 0.1129], ["Ga", 0.6667, 0.8333, 0.1129], ["Ga", 0.5, 0.0, 0.1129], ["Ga", 0.6667, 0.3333, 0.1129], ["Ga", 0.8333, 0.6667, 0.1129], ["Ga", 0.8333, 0.1667, 0.1129], ["N", 0.1667, 0.6667, 0.1268], ["N", 0.3333, 1.0, 0.1268], ["N", 0.1667, 0.1667, 0.1268], ["N", 0.3333, 0.5, 0.1268], ["N", 0.5, 0.8333, 0.1268], ["N", 0.5, 0.3333, 0.1268], ["N", 0.6667, 0.6667, 0.1268], ["N", 0.8333, 1.0, 0.1268], ["N", 0.6667, 0.1667, 0.1268], ["N", 0.8333, 0.5, 0.1268], ["N", 0.0, 0.8333, 0.1268], ["N", 1.0, 0.3333, 0.1268], ["Ga", 0.1667, 0.6667, 0.1694], ["Ga", 0.3333, 1.0, 0.1694], ["Ga", 0.1667, 0.1667, 0.1694], ["Ga", 0.3333, 0.5, 0.1694], ["Ga", 0.5, 0.8333, 0.1694], ["Ga", 0.5, 0.3333, 0.1694], ["Ga", 0.6667, 0.6667, 0.1694], ["Ga", 0.8333, 1.0, 0.1694], ["Ga", 0.6667, 0.1667, 0.1694], ["Ga", 0.8333, 0.5, 0.1694], ["Ga", 0.0, 0.8333, 0.1694], ["Ga", 1.0, 0.3333, 0.1694], ["N", 0.0, 0.5, 0.1833], ["N", 0.1667, 0.8333, 0.1833], ["N", 0.0, 0.0, 0.1833], ["N", 0.1667, 0.3333, 0.1833], ["N", 0.3333, 0.6667, 0.1833], ["N", 0.3333, 0.1667, 0.1833], ["N", 0.5, 0.5, 0.1833], ["N", 0.6667, 0.8333, 0.1833], ["N", 0.5, 0.0, 0.1833], ["N", 0.6667, 0.3333, 0.1833], ["N", 0.8333, 0.6667, 0.1833], ["N", 0.8333, 0.1667, 0.1833], ["Ga", 0.0, 0.5, 0.2259], ["Ga", 0.1667, 0.8333, 0.2259], ["Ga", 0.0, 0.0, 0.2259], ["Ga", 0.1667, 0.3333, 0.2259], ["Ga", 0.3333, 0.6667, 0.2259], ["Ga", 0.3333, 0.1667, 0.2259], ["Ga", 0.5, 0.5, 0.2259], ["Ga", 0.6667, 0.8333, 0.2259], ["Ga", 0.5, 0.0, 0.2259], ["Ga", 0.6667, 0.3333, 0.2259], ["Ga", 0.8333, 0.6667, 0.2259], ["Ga", 0.8333, 0.1667, 0.2259], ["N", 0.1667, 0.6667, 0.2398], ["N", 0.3333, 1.0, 0.2398], ["N", 0.1667, 0.1667, 0.2398], ["N", 0.3333, 0.5, 0.2398], ["N", 0.5, 0.8333, 0.2398], ["N", 0.5, 0.3333, 0.2398], ["N", 0.6667, 0.6667, 0.2398], ["N", 0.8333, 1.0, 0.2398], ["N", 0.6667, 0.1667, 0.2398], ["N", 0.8333, 0.5, 0.2398], ["N", 0.0, 0.8333, 0.2398], ["N", 1.0, 0.3333, 0.2398], ["H", 0.3333, 1.0, 0.2619], ["H", 0.1667, 0.1667, 0.2619], ["H", 0.3333, 0.5, 0.2619], ["H", 0.5, 0.8333, 0.2619], ["H", 0.6667, 0.6667, 0.2619], ["H", 0.6667, 0.1667, 0.2619], ["H", 0.8333, 0.5, 0.2619], ["H", 0.0, 0.8333, 0.2619], ["H", 1.0, 0.3333, 0.2619], ["Ti", 0.509, 0.3953, 0.6874], ["O", 0.9537, 0.9634, 0.7499], ["O", 0.3697, 0.1909, 0.9602], ["O", 0.0295, 0.9508, 0.8108], ["Ti", 0.6414, 0.1814, 0.6703], ["O", 0.417, 0.8036, 0.7538], ["O", 0.3853, 0.9673, 0.7975], ["O", 0.4424, 0.4881, 0.9095], ["O", 0.4119, 0.296, 0.73], ["O", 0.6327, 0.4248, 0.859], ["O", 0.661, 0.3265, 0.9593], ["Ti", 0.3844, 0.1078, 0.7236], ["O", 0.8328, 0.6763, 0.7548], ["O", 0.0192, 0.7392, 0.8565], ["Ti", 0.0141, 0.1675, 0.9395], ["O", 0.6835, 0.5034, 0.6951], ["Be", 0.3194, 0.0031, 0.6612], ["O", 0.7841, 0.1493, 0.6485], ["Ti", 0.9467, 0.3568, 0.7244], ["O", 0.4704, 0.4921, 0.9614], ["O", 0.4827, 0.0492, 0.6486], ["O", 0.9573, 0.4901, 0.9611], ["O", 0.6105, 0.709, 0.7744], ["Be", 0.3481, 0.7193, 0.8248], ["O", 0.6109, 0.2667, 0.8075], ["Ti", 0.3067, 0.7845, 0.9321], ["O", 0.2981, 0.1649, 0.8044], ["O", 0.9162, 0.0571, 0.6891], ["O", 0.448, 0.6653, 0.8152], ["O", 0.1804, 0.3094, 0.9606], ["Ti", 0.1235, 0.1367, 0.6674], ["O", 0.9728, 0.6661, 0.7008], ["Ti", 0.5639, 0.9335, 0.7252], ["O", 0.2932, 0.9663, 0.6956], ["O", 0.5079, 0.0303, 0.961], ["Ti", 0.7766, 0.8048, 0.7451], ["O", 0.5962, 0.6995, 0.8566], ["O", 0.8738, 0.1876, 0.7401], ["O", 0.1878, 0.2249, 0.9134], ["Ti", 0.1513, 0.0666, 0.7792], ["O", 0.8212, 0.6766, 0.6506], ["O", 0.3283, 0.4936, 0.7576], ["O", 0.8563, 0.9091, 0.8699], ["Ti", 0.8504, 0.8101, 0.9396], ["O", 0.4532, 0.0935, 0.8543], ["O", 0.8472, 0.5543, 0.9083], ["Ti", 0.0063, 0.7051, 0.8952], ["O", 0.1648, 0.4363, 0.8801], ["O", 0.8001, 0.2766, 0.8559], ["O", 0.1408, 0.2846, 0.6492], ["Ti", 0.9819, 0.6594, 0.7456], ["O", 0.6555, 0.0018, 0.8788], ["Be", 0.0937, 0.4953, 0.8986], ["O", 0.4522, 0.2626, 0.9106], ["O", 0.6818, 0.22, 0.914], ["Ti", 0.8322, 0.4164, 0.9331], ["O", 0.7008, 0.3515, 0.6483], ["Ti", 0.3668, 0.6236, 0.6839], ["Ti", 0.9906, 0.1231, 0.7276], ["Ti", 0.2704, 0.8296, 0.7716], ["O", 0.8796, 0.5226, 0.8185], ["O", 0.1023, 0.3427, 0.717], ["O", 0.1701, 0.1612, 0.7058], ["O", 0.216, 0.8198, 0.9593], ["Ti", 0.5189, 0.1654, 0.9383], ["O", 0.9959, 0.8384, 0.9147], ["Ti", 0.732, 0.374, 0.835], ["O", 0.979, 0.5441, 0.6485], ["O", 0.9975, 0.9649, 0.6481], ["O", 0.2055, 0.6274, 0.6904], ["O", 0.4919, 0.4402, 0.6506], ["Ti", 0.4632, 0.956, 0.8735], ["O", 0.698, 0.9244, 0.7427], ["Ti", 0.4325, 0.1272, 0.8155], ["O", 0.699, 0.7304, 0.913], ["Ti", 0.9564, 0.7112, 0.818], ["O", 0.4818, 0.7646, 0.9098], ["O", 0.3706, 0.8062, 0.8523], ["O", 0.667, 0.0557, 0.6937], ["O", 0.1747, 0.7687, 0.7344], ["O", 0.3884, 0.9535, 0.9104], ["Ti", 0.8016, 0.1969, 0.8894], ["O", 0.145, 0.2081, 0.7596], ["Be", 0.7778, 0.044, 0.6723], ["O", 0.7122, 0.8737, 0.6521], ["Ti", 0.9208, 0.9914, 0.8349], ["O", 0.3226, 0.3096, 0.8609], ["O", 0.0276, 0.1722, 0.8454], ["O", 0.9565, 0.4872, 0.75], ["Ti", 0.6482, 0.7443, 0.8153], ["O", 0.9433, 0.3807, 0.9079], ["Ti", 0.6735, 0.8295, 0.8819], ["O", 0.7916, 0.7081, 0.8185], ["O", 0.2784, 0.1216, 0.6505], ["Ti", 0.4138, 0.6594, 0.7749], ["Ti", 0.8399, 0.5082, 0.6736], ["O", 0.2453, 0.0131, 0.755], ["O", 0.7504, 0.933, 0.8168], ["Ti", 0.2793, 0.3516, 0.7314], ["Ti", 0.8322, 0.8299, 0.6693], ["O", 0.3838, 0.4728, 0.6995], ["O", 0.264, 0.6885, 0.7955], ["O", 0.6692, 0.8024, 0.9605], ["O", 0.8381, 0.6793, 0.9623], ["O", 0.5028, 0.0623, 0.738], ["Ti", 0.349, 0.3281, 0.9375], ["O", 0.4927, 0.7805, 0.7006], ["O", 0.8873, 0.1868, 0.9603], ["O", 0.5154, 0.2199, 0.6909], ["O", 0.937, 0.1487, 0.9026], ["O", 0.3648, 0.6808, 0.958], ["Ti", 0.1492, 0.2721, 0.8753], ["Ti", 0.1623, 0.763, 0.6909], ["O", 0.1489, 0.6571, 0.9075], ["O", 0.2007, 0.8424, 0.6513], ["O", 0.776, 0.7806, 0.7063], ["O", 0.3905, 0.6509, 0.6462], ["Ti", 0.4807, 0.3874, 0.8809], ["Ti", 0.5198, 0.6659, 0.9354], ["O", 0.071, 0.7521, 0.7839], ["O", 0.9739, 0.9945, 0.9581], ["O", 0.8327, 0.3567, 0.6946]]}, "definitions": "The barrier for holes is the channel's valence edge less the insulator's, and that for electrons is the insulator's conduction edge less the channel's. By our own rule, the glass's valence edge passes over one filled level for every 20 anions, which in oxides usually puts it 0.2 to 0.7 eV under the highest, and with nitrogen can put it further. Its conduction edge passes over up to as many empty levels that are spread over fewer than ten atoms.", "run_times": ["r²SCAN and HSE06 on the channel's crystal (4 atoms): 11 s on 16 vCPUs (Intel Xeon).", "melt, quench and vibrations of the glass with PET-MAD, 6 runs (107 atoms): 1,165 to 1,491 s each on 4 vCPUs (Intel Xeon).", "r²SCAN relaxation of the glass in the DFT code, 6 runs (107 atoms): 322 to 724 s each on 16 vCPUs (Intel Xeon).", "levels of the glass in the DFT code, once with HSE06 and twice with dielectric-dependent PBE0, 6 runs (107 atoms): 495 to 967 s each on 16 vCPUs (Intel Xeon).", "melt and quench of the insulator on the channel with PET-MAD, 10 runs (290 atoms): 1,353 to 1,752 s each on 16 vCPUs (AMD EPYC).", "r²SCAN relaxation of the stack in the DFT code, 10 runs (380 atoms): 423 to 1,025 s each on 16 vCPUs (Intel Xeon)."]}